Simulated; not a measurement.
{"formula": "RuOF2", "space_group": "P2_1", "property": "relaxed structure and formation energy", "method": {"name": "r²SCAN", "program": "dft", "known_error": "On oxides and halides in our tests, it missed measured formation enthalpies by 0.07 eV per atom and volumes by 1% on average. Its competing phases and elements may have used any of our builds. Put on one zero, their energies agreed within 0.13 meV per atom in nine of ten, but about one magnetic run in fifty ended in another state."}, "notes": ["The hull is built from a list of measured and predicted phases of these elements, in the same method. Most of those were relaxed by a learned potential and then loosely by DFT, which in a few left the potential's cell as it was.", "In our tests the cohesive energies of 22 transition metals missed by 0.4 eV per atom on average, and a compound carries its elements' errors in proportion.", "A label such as Ru1 counts that element's sites, in the structure's order.", "The formation energy is relative to hcp Ru, O₂ molecules and F₂ molecules.", "Its gap is called direct or indirect in the zone of the magnetic cell, which is twice as large as the crystal's primitive cell and folds its bands.", "The calculation leaves out spin–orbit coupling, which is strong on Ru, and can change or remove the moments, and with them the order and any gap.", "r²SCAN can choose the wrong magnetic order, or give one to a crystal that really has none."], "caution": "Some of these results are doubtful; see the notes after them.", "structure": {"cell": {"a": 4.796, "b": 7.172, "c": 5.422, "beta": 100.87}, "sites": [["Ru", "2a", -0.0001, 0, 0.1961], ["Ru", "2a", 0.4712, 0.2014, 0.5834], ["O", "2a", 0.2135, 0.301, 0.7497], ["O", "2a", 0.3249, 0.9401, 0.4465], ["F", "2a", 0.1871, 0.6145, 0.5414], ["F", "2a", 0.2045, 0.9442, 0.9467], ["F", "2a", 0.2363, 0.2438, 0.2438], ["F", "2a", 0.2998, 0.6133, 0.0879]], "relaxed_in": "r²SCAN", "before_relaxation": {"source": "a calculated one from the Open Quantum Materials Database", "space_group": "P2_1", "cell": {"a": 4.772, "b": 7.043, "c": 5.157, "beta": 98.45}, "sites": [["Ru", "2a", 0.0083, 0, 0.1846], ["Ru", "2a", 0.4689, 0.1939, 0.5883], ["O", "2a", 0.1961, 0.2951, 0.7537], ["O", "2a", 0.3382, 0.9362, 0.4323], ["F", "2a", 0.1671, 0.6102, 0.5218], ["F", "2a", 0.1986, 0.9355, 0.9004], ["F", "2a", 0.2568, 0.2441, 0.2304], ["F", "2a", 0.3212, 0.6122, 0.0636]]}}, "values": {"formation_energy_eV_per_atom": -1.565, "energy_above_hull_meV_per_atom": 91, "cohesive_energy_eV_per_atom": 4.29, "band_gap_eV": 0.3, "gap_is_direct": false, "least_direct_gap_eV": 0.34, "density_g_per_cm3": 5.62, "volume_Å3_per_atom": 11.45, "magnetic_order": "antiferromagnetic", "kind_of_order_is_decided_in_this_method": true, "net_moment_μB_per_formula_unit": 0.0, "dimensions_of_bonding": 3, "is_polar": true, "nearest_neighbours_Å": {"Ru–O": 1.81, "Ru–F": 1.86}, "neighbours": {"Ru1": "2 O at 1.81 and 1.91 Å and 4 F at 1.86 to 2.07 Å [RuO₂F₄ octahedron, uneven bonds, angles 75 to 110°]", "Ru2": "3 O (1 at 1.81, 1 at 1.99 and 1 at 2.09 Å) and 3 F (2 at 1.99 and 1 at 2.01 Å) [RuO₃F₃ octahedron, uneven bonds, angles 73 to 108°]", "O1": "2 Ru at 1.81 Å (148° apart)", "O2": "3 Ru (1 at 1.91, 1 at 1.99 and 1 at 2.09 Å)", "F1 and F4": "2 Ru at 1.99 to 2.06 Å (152 to 166° apart)", "F2": "1 Ru at 1.86 Å", "F3": "2 Ru at 1.99 and 2.07 Å (101° apart)"}, "shortest_distances_of_other_pairs_Å": {"Ru–Ru": 3.13}, "lowest_mixture_of_other_formulas": [{"formula": "Ru2O2F3", "space_group": "C2/c", "share_of_atoms": 0.583, "formation_energy_eV_per_atom": -1.622, "structure_is_by_analogy": true}, {"formula": "RuOF3", "space_group": "P2_12_12_1", "share_of_atoms": 0.417, "formation_energy_eV_per_atom": -1.704, "structure_is_by_analogy": true}], "energy_above_that_mixture_meV_per_atom": 91}, "notes_on_the_results": {"notes": ["DFT reaches this structure both by itself and after a learned potential has taken the relaxation's first steps. No distortion of lower symmetry was looked for, except any that an order of spins or orbitals brings, so the crystal may be unstable against one.", "Through its 2 O and 4 F, Ru1 shares an edge with 1 Ru, and corners with 4 Ru (Ru–O/F–Ru 119 to 166°). Through its 3 O and 3 F, Ru2 shares an edge with 1 Ru, and corners with 6 Ru (Ru–O/F–Ru 119 to 166°).", "Another structure of this formula, one from OQMD in space group Immm, lies 70 meV per atom below the crystal. That structure has a formation energy of −1.635 eV per atom and 12.4 Å³ per atom, and is listed with 4 atoms in its primitive cell. On its own mesh of k-points, that structure's gap is 0.8 eV in r²SCAN (a full calculation may find another magnetic order, and a gap that differs by about 1 eV).", "Without a U, the gap in r²SCAN of a compound with moments on an open d shell can be several times too narrow."]}, "run_times": {"relaxation_and_ground_state": ["The learned potential PET-MAD, first guess at the structure, which DFT may not use (16 atoms): 15 s on 4 vCPUs (AMD EPYC).", "r²SCAN single point, 2 runs (16 atoms, 60 k-points, spin-polarised): 8.6 to 9.0 min each on 4 vCPUs (Intel Xeon).", "r²SCAN single point, 8 runs (spin-polarised, light settings): from 2.1 min (32 atoms, 48 k-points) to 6.0 min (32 atoms, 54 k-points) on 16 vCPUs (Intel Xeon), summing to 32 min.", "r²SCAN relaxation, 7 runs (16 atoms): from 15 s (108 k-points, 7 steps) to 67 s (224 k-points, spin-polarised, 2 steps) on 16 vCPUs (Intel Xeon), summing to 4.8 min.", "r²SCAN single point, 16 runs (spin-polarised): from 11 s (16 atoms, 108 k-points, light settings) to 1.8 min (32 atoms, 112 k-points) on 16 vCPUs (Intel Xeon), summing to 8.9 min.", "r²SCAN single point (16 atoms, 108 k-points, light settings): 29 s on 4 vCPUs (Intel Xeon).", "r²SCAN single point with band energies, 3 runs (32 atoms, 112 k-points, spin-polarised): from 33 s (bands at 34 k-points) to 2.8 min (bands at 131 k-points) on 16 vCPUs, summing to 5.0 min.", "Together these used 15 vCPU-hours."]}}